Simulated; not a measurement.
{"formula": "SrNiPtSi2", "space_group": "I-4m2", "property": "relaxed structure and formation energy", "method": {"name": "r²SCAN", "program": "dft", "known_error": "On alloys and other crystals with few anions or none in our tests, it missed measured formation enthalpies by 0.05 eV per atom and volumes by 1.5% on average. Its competing phases and elements may have used any of our builds. Put on one zero, their energies agreed within 0.13 meV per atom in nine of ten, but about one magnetic run in fifty ended in another state."}, "notes": ["A learned potential took the relaxation's first steps, and DFT finished it. No distortion of lower symmetry was looked for, except any that an order of spins or orbitals brings, so the crystal may be unstable against one.", "The values with spin–orbit coupling rest on a further run, with no atom moved. All the others leave it out.", "The hull is built from a list of measured and predicted phases of these elements, in the same method. Most of those were relaxed by a learned potential and then loosely by DFT, which in a few left the potential's cell as it was.", "In our tests the cohesive energies of 22 transition metals missed by 0.4 eV per atom on average, and a compound carries its elements' errors in proportion.", "The states at the Fermi level are averaged over about 0.1 eV.", "The formation energy is relative to fcc Sr (ferromagnetic in r²SCAN, unlike the real metal; the moments lower that metal by about 8 meV per Sr atom), ferromagnetic fcc Ni, fcc Pt and diamond Si.", "Our list of phases has no other structure of this formula, so none was compared."], "values": {"formation_energy_eV_per_atom": -0.745, "energy_above_hull_meV_per_atom": 102, "cohesive_energy_eV_per_atom": 5.04, "band_gap_eV": 0.0, "states_at_fermi_level_per_eV_per_atom": 0.55, "unenhanced_sommerfeld_coefficient_mJ_per_K2_per_mol_of_atoms": 1.3, "density_g_per_cm3": 7.52, "volume_Å3_per_atom": 17.56, "magnetic_order": "none", "formation_energy_with_spin_orbit_eV_per_atom": -0.739, "band_gap_with_spin_orbit_eV": 0.0, "states_at_fermi_level_with_spin_orbit_per_eV_per_atom": 0.55, "dimensions_of_bonding": 3, "is_polar": false, "nearest_neighbours_Å": {"Ni–Si": 2.4, "Pt–Si": 2.4, "Sr–Si": 3.23}, "neighbours": {"Sr": "8 Si at 3.23 Å, 4 Ni at 3.28 Å and 4 Pt at 3.28 Å [2 more Si at 3.74 Å]", "Ni": "4 Si at 2.40 Å, 4 Pt at 2.94 Å and 4 Sr at 3.28 Å", "Pt": "4 Si at 2.40 Å, 4 Ni at 2.94 Å and 4 Sr at 3.28 Å", "Si": "2 Ni at 2.40 Å, 2 Pt at 2.40 Å, 1 Si at 2.69 Å and 4 Sr at 3.23 Å [1 more Sr at 3.74 Å]"}, "lowest_mixture_of_other_formulas": [{"formula": "SrPtSi", "space_group": "P2_13", "share_of_atoms": 0.6, "formation_energy_eV_per_atom": -1.095, "structure_is_from": "the Materials Project"}, {"formula": "NiSi", "space_group": "Pnma", "share_of_atoms": 0.4, "formation_energy_eV_per_atom": -0.475, "structure_is_from": "the Materials Project"}], "energy_above_that_mixture_meV_per_atom": 102}, "structure": {"cell": {"a": 4.158, "c": 10.159}, "sites": [["Sr", "2a", 0, 0, 0], ["Ni", "2c", 0, 0.5, 0.25], ["Pt", "2d", 0, 0.5, 0.75], ["Si", "4e", 0, 0, 0.3677]], "relaxed_in": "r²SCAN", "before_relaxation": {"source": "a calculated one from the Alexandria database", "space_group": "I-4m2", "cell": {"a": 4.197, "c": 10.133}, "sites": [["Sr", "2a", 0, 0, 0], ["Ni", "2c", 0, 0.5, 0.25], ["Pt", "2d", 0, 0.5, 0.75], ["Si", "4e", 0, 0, 0.3691]]}}, "notes_on_the_results": {"notes": ["No lower state came from starting with parallel or opposed spins. The first, coarse run had moments, which died in the relaxation."]}, "run_times": {"relaxation_and_ground_state": ["The learned potential PET-OMat, first guess at the structure, which DFT may not use (5 atoms): 11 s on 4 vCPUs (AMD EPYC).", "r²SCAN single point, 11 runs: from 8 s (5 atoms, 400 k-points, light settings) to 57 s (10 atoms, 196 k-points, spin-polarised, light settings) on 4 vCPUs (Intel Xeon), summing to 4.0 min.", "r²SCAN single point (10 atoms, 256 k-points, spin-polarised, light settings): 23 s on 16 vCPUs (Intel Xeon).", "r²SCAN relaxation, 2 runs (5 atoms, 512 k-points, spin-polarised, 6 steps): 12 s each on 16 vCPUs (Intel Xeon).", "r²SCAN relaxation (5 atoms, 972 k-points, 4 steps): 33 s on 4 vCPUs (Intel Xeon).", "r²SCAN single point with band energies (5 atoms, 512 k-points, bands at 210 k-points): 40 s on 4 vCPUs (Intel Xeon).", "r²SCAN single point with density of states (5 atoms, 243 k-points, 1,944-point k-mesh for the density of states): 31 s on 4 vCPUs (Intel Xeon).", "r²SCAN+SOC single point with density of states (5 atoms, 243 k-points, 1,944-point k-mesh for the density of states): 25 s on 16 vCPUs (Intel Xeon).", "Together these used 43 vCPU-minutes."]}}